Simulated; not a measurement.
{"formula": "Ni3TeSe", "space_group": "P2_1/m", "property": "electric field gradients and quadrupole couplings", "method": {"name": "r²SCAN", "program": "our DFT code", "known_error": "In our tests on 74 crystals, none a known magnet or with a U, 83 quadrupole couplings lay typically 10% from the measured ones, but small ones can be far off, and in four salts with nearly degenerate d orbitals Fe's Mössbauer splittings were mostly 1.6 to 3 times too large."}, "notes": ["The gradients are for atoms at rest. Vzz is the tensor's principal value of largest size. A coupling is the size of eQVzz/h, for the isotope's tabulated quadrupole moment Q (Stone, IAEA, INDC(NDS)-0833, 2021). A site's number counts its element's sites in the structure's order.", "Spin–orbit coupling is left out, which can move the gradients at and beside Te. In our tests it moved some heavy elements' by next to nothing, and Bi's in Bi₂Se₃ by over half.", "The gradients are those of the magnetic state, whose order, uneven filling of the orbitals or slight distortion can give a site a gradient or an asymmetry that the structure's symmetry forbids. Where it makes a site's atoms differ, the largest is given. An NQR line leaves out the hyperfine field of that order, which would split it.", "The remaining notes are on the crystal's structure and ground state.", "r²SCAN can give a metal moments that are too large, or that the real one lacks, and can choose the wrong order."], "caution": "Some of these results are doubtful; see the notes after them.", "values": {"sites": {"Ni1": {"Vzz_1e21_V_per_m2": -1.51, "asymmetry": 0.17, "Vzz_axis": "at 56° to its shortest bond (to Se)", "isotope": "61Ni", "quadrupole_coupling_size_MHz": 5.92, "highest_NQR_line_MHz": 2.97}, "Ni2": {"Vzz_1e21_V_per_m2": -5.08, "asymmetry": 0.07, "Vzz_axis": "along a (towards a neighbouring Se)", "isotope": "61Ni", "quadrupole_coupling_size_MHz": 19.9, "highest_NQR_line_MHz": 9.97}, "Ni3": {"Vzz_1e21_V_per_m2": -0.33, "asymmetry": 0.88, "Vzz_axis": "at 61° to its shortest bond (to Se)", "isotope": "61Ni", "quadrupole_coupling_size_MHz": 1.29, "highest_NQR_line_MHz": 0.721}, "Te": {"Vzz_1e21_V_per_m2": -10.9, "asymmetry": 0.72}, "Se": {"Vzz_1e21_V_per_m2": -2.09, "asymmetry": 0.2}}}, "structure": {"cell": {"a": 5.923, "b": 3.663, "c": 7.354, "beta": 90.49}, "sites": [["Ni", "2e", 0.0147, 0.25, 0.3797], ["Ni", "2e", 0.3134, 0.25, 0.6343], ["Ni", "2e", 0.9839, 0.25, 0.8657], ["Te", "2e", 0.7109, 0.25, 0.1207], ["Se", "2e", 0.7203, 0.25, 0.6157]], "relaxed_in": "r²SCAN", "starting_structure": "a calculated one, made by putting other elements into a structure from the Materials Project or the Crystallography Open Database and relaxing it with the learned potential PET-OMat"}, "ground_state": {"method": "r²SCAN", "program": "our DFT code", "energy_above_hull_meV_per_atom": 61, "magnetic_order": "antiferromagnetic"}, "notes_on_the_results": {"notes": ["At Ni1, a coarser mesh of k-points changes the gradient by 5%.", "At Ni3, a coarser mesh of k-points changes the gradient by 14%.", "By Löwdin's projections, Ni1's d orbitals hold 8.90 electrons, and dxy + dx²−y² − (dxz + dyz)/2 − dz² is −0.04, with z along the axis of Vzz; Ni2's d orbitals hold 8.92 electrons, and dxy + dx²−y² − (dxz + dyz)/2 − dz² is −0.13, with z along the axis of Vzz; Ni3's d orbitals hold 8.92 electrons, and dxy + dx²−y² − (dxz + dyz)/2 − dz² is −0.01, with z along the axis of Vzz. These counts move charge from anions to cations, so they compare only between sites with like neighbours, and to about 0.03 electron. A positive imbalance makes Vzz more positive, but uneven p orbitals, which aren't counted, often outweigh it.", "The gradient at Ni1, Ni2 and Ni3 is less sure than the known error says. In our repeats of gradients over 0.3 × 10²¹ V/m² that passed our other checks, our DFT code's and VASP's sizes differed by over a quarter at 17 of 48 sites of Ni and 12 of 44 of Ir, against 4% of all others.", "At Te and Se, a coarser mesh of k-points may change the gradient by up to a quarter, or by 0.04 × 10²¹ V/m² where it is small.", "Where the asymmetry is near 1, Vzz's sign and axis say little."]}, "run_times": {"this_property": ["Our DFT code, r²SCAN single point with electric field gradients, 2 runs (20 atoms, spin-polarised): 83 s (270 k-points) and 2.4 min (588 k-points) on 16 vCPUs (AMD EPYC).", "Our DFT code, r²SCAN single point (20 atoms, 270 k-points, spin-polarised): 2.0 min on 16 vCPUs (AMD EPYC).", "Together these used 93 vCPU-minutes."]}}